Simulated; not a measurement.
{"formula": "MgAg4Al3", "space_group": "C2/m", "property": "plasma frequency and Fermi velocity", "method": {"name": "r²SCAN", "program": "The DFT code and BoltzTraP2 26.3.1", "known_error": "In our tests on 28 metals, its plasma frequencies missed the measured ones by 13% in the median and were mostly too high, most of all in the magnets Fe and FeSn, at 1.7 and 2.6 times the measured."}, "notes": ["BoltzTraP2 interpolated the bands from 1132 irreducible k-points. The sums over the Fermi surface are at 300 K, without spin–orbit coupling. The plasma frequency is Drude's, unscreened. All electrons are taken to have one mean free path λ, which isn't calculated. Correlations that make electrons heavier are left out."], "structure": {"cell": {"a": 12.814, "b": 4.53, "c": 4.987, "beta": 111.35}, "sites": [["Mg", "2a", 0, 0, 0], ["Ag", "4i", 0.1253, 0, 0.58], ["Ag", "4i", 0.3657, 0, 0.8023], ["Al", "2d", 0, 0.5, 0.5], ["Al", "4i", 0.2543, 0, 0.182]], "relaxed_in": "r²SCAN", "starting_structure": "a calculated one from the Alexandria database"}, "values": {"plasma_frequency_eV": 5.75, "rms_fermi_velocity_1e5_m_per_s": 11.3, "resistivity_times_mean_free_path_1e-16_ohm_m2": 17.4, "lowest_plasma_frequency_eV": 4.66, "highest_plasma_frequency_eV": 6.46, "resistivity_times_mean_free_path_along_best_axis_1e-16_ohm_m2": 14.3, "resistivity_times_mean_free_path_along_worst_axis_1e-16_ohm_m2": 24.6}, "ground_state": {"method": "r²SCAN", "program": "dft", "energy_above_hull_meV_per_atom": 39, "magnetic_order": "none"}, "notes_on_the_results": {"notes": ["The plasma frequency is 6.46 eV along b, 5.98 at 3° from c and 4.66 at 3° from the normal to the bc plane, with a root mean square of 5.75. On their own k-mesh, these sums have 0.17 states per eV and atom at the Fermi level.", "The resistivity times λ is 14.3 × 10⁻¹⁶ Ω m² along b, 16.1 at 3° from c and 24.6 at 3° from the normal to the bc plane, with a harmonic mean of 17.4."]}, "run_times": {"this_property": ["r²SCAN single point with band energies, 5 runs (8 atoms, 320 k-points): from 9 s (bands at 152 k-points) to 14 s (bands at 1,132 k-points) on 16 vCPUs (AMD EPYC), summing to 58 s.", "BoltzTraP2, band interpolation and Boltzmann transport, 3 runs (8 atoms, 5 bands): from 8 s (152 irreducible k-points) to 11 s (1,132 irreducible k-points) on 4 vCPUs (AMD EPYC), summing to 28 s.", "Together these used 17 vCPU-minutes."]}}